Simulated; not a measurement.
{"formula": "Bi6Cr2O15", "space_group": "Ccc2", "property": "refractive index and optical absorption", "method": {"name": "r²SCAN by independent particles, moved to HSE06's gap, without excitons, local fields, phonons or spin–orbit coupling", "program": "dft", "known_error": "In our tests on 54 crystals with direct gaps over 1.2 eV, it missed the refractive index measured below the gap by 3% on average, while Abbe numbers were about a quarter too high, and absorption near the edge was often only half the measured."}, "notes": ["If p, d or f levels of Bi form a band edge, spin–orbit coupling mixes them, which can brighten a weak or forbidden transition, though not one that parity forbids.", "The chromate ion also absorbs light below this gap, by an excitation within the ion, so the gap is no edge of absorption. The onsets and the Abbe number are then too high, and the index too low.", "The onsets share the error of HSE06's gap. We have no test on chromates, and in our tests on 35 oxides of other early transition metals with wide gaps, HSE06 lay 1.0 eV above the measured edge of absorption on average.", "Coordinates of k are in the reciprocal axes of the conventional cell."], "structure": {"cell": {"a": 12.466, "b": 19.912, "c": 5.921}, "sites": [["Bi", "8d", 0.0993, 0.2015, -0.0005], ["Bi", "8d", 0.1081, 0.0642, 0.3989], ["Bi", "8d", 0.1817, 0.4326, 1], ["Cr", "8d", 0.131, 0.3378, 0.5285], ["O", "4a", 0, 0, 0.2231], ["O", "8d", 0.0104, 0.1568, 0.2768], ["O", "8d", 0.0493, 0.275, 0.5871], ["O", "8d", 0.0679, 0.4088, 0.5349], ["O", "8d", 0.1555, 0.097, 0.0517], ["O", "8d", 0.1867, 0.3279, 0.2794], ["O", "8d", 0.2245, 0.3408, 0.7301], ["O", "8d", 0.2478, 0.4982, 0.2642]], "relaxed_in": "r²SCAN", "starting_structure": "a calculated one from the Materials Project"}, "values": {"refractive_index_at_long_wavelengths": 2.22, "electronic_permittivity": 4.95, "refractive_index_at_589_nm": 2.32, "refractive_index_at_589_nm_by_polarisation": {"along a": 2.28, "along b": 2.34, "along c": 2.35}, "birefringence_at_long_wavelengths": 0.052, "birefringence_at_589_nm": 0.068, "abbe_number": 16, "onset_of_direct_absorption_at_1_per_μm_eV": 3.56, "onset_above_band_gap_eV": 0.12, "onset_of_direct_absorption_at_10_per_μm_eV": 3.75, "direct_absorption_at_589_nm_per_μm": 0, "efficiency_of_an_ideal_solar_cell_0.5_μm_thick_by_direct_absorption_percent": 1.1}, "ground_state": {"method": "r²SCAN", "program": "dft", "energy_above_hull_meV_per_atom": 0, "magnetic_order": "none"}, "notes_on_the_results": {"notes": ["Every transition is moved up by 0.91 eV, which makes the least direct gap 3.49 eV, as in HSE06. The band gap in HSE06 is 3.43 eV, and without phonons nothing is absorbed between the two.", "The transition across r²SCAN's least direct gap, at a point near k = (0.49, 0, 0), is weak: its Kane energy 2|p|²/m is 0.01 eV, as a mean over polarisations (0.00 along a, 0.04 along b and 0.00 along c). The first transition at that point whose mean Kane energy is 1 eV or more lies 1.86 eV higher.", "The polarisations' onsets lie close together: their spread, from where one reaches 1 per μm to where all do, is 0.04 eV.", "Up to 10 eV, the mean ε₂, smoothed by 0.1 eV, has peaks of 3.8 at 4.1 eV, 7.7 at 6.4 eV and 7.4 at 7.6 eV.", "The remaining notes are on the crystal's structure and ground state.", "Without spin–orbit coupling, a wide gap in r²SCAN of an oxide of Bi is typically within about 10% of the measured edge of absorption."]}, "run_times": {"this_property": ["HSE06 single point with band energies (46 atoms, 16 k-points, bands at 2 k-points): 84 s on 32 vCPUs (AMD EPYC).", "r²SCAN single point with independent-particle optics, 2 runs (46 atoms, 32 k-points): 68 s (1 k-point for the optics, 95 empty bands) and 16 min (170 empty bands, k·p interpolation between the k-points) on 16 vCPUs (AMD EPYC).", "Together these used 5.3 vCPU-hours."]}}